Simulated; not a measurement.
{"formula": "TiSn2O4", "space_group": "P4_2/mbc", "property": "surface energy and band edges", "of": {"face": "(2 1 0)", "terminations": ["Sn (out of SnO2), with Sn at 0.72 Å, 2 O (out of Ti2O4) at 1.26 Å, O at 2.60 Å, O at 2.84 Å, Sn at 3.04 Å, 2 Ti at 3.13 Å and O at 3.43 Å beneath it as cut", "Sn, with SnO2 at 0.77 Å, 2 O at 1.38 Å, Sn at 1.50 Å, Sn at 1.85 Å, Ti2O2 (out of Ti2O4) at 2.02 Å, Sn at 2.16 Å, 2 O at 2.63 Å, 2 O (out of SnO2) at 3.25 Å and O at 3.38 Å beneath it as cut"]}, "method": {"name": "r²SCAN on a slab", "program": "dft"}, "notes": ["The cut isn't flat, but goes round some atoms.", "The cut breaks 7.1 Sn–O (2.20 Å) bonds per nm², for the two new faces together.", "The slab's two sides differ, so its energy and stress are their means, and any pair of numbers is in the order of the terminations.", "The slab is bare and stoichiometric. A learned potential (PET-OMat) chose its cut.", "The values leave out spin–orbit coupling.", "The remaining notes are on the crystal's structure and ground state.", "The gap in r²SCAN is typically 20 to 30% too narrow, by our tests."], "caution": "Some of these results are doubtful; see the notes after them.", "values": {"mean_surface_energy_J_per_m2": null, "ionisation_energy_eV": null, "electron_affinity_eV": null}, "structure": {"cell": {"a": 8.533, "c": 5.923}, "sites": [["Ti", "4d", 0, 0.5, 0.25], ["Sn", "8h", 0.148, 0.1633, 0], ["O", "8g", 0.3366, 0.8366, 0.25], ["O", "8h", 0.0979, 0.6192, 0]], "relaxed_in": "r²SCAN", "starting_structure": "a calculated one from the Materials Project", "slab": {"atoms": 140, "thickness_A": 19.1, "surface_cell": {"a": 5.92, "b": 19.08, "gamma": 90.0}}}, "ground_state": {"method": "r²SCAN", "program": "dft", "energy_above_hull_meV_per_atom": 22, "magnetic_order": "none"}, "notes_on_the_results": {"notes": ["As cut, the slab has an electric field inside, from a polar cut or from charge that passes between its sides, and it wasn't relaxed. Another termination of this face needn't have one. Such a field tilts a slab's levels, and makes its energy depend on its thickness. So its figures are unreliable, and none is given as a value."], "on_the_method": {"known_error": "None applies, since it gives no value."}}, "run_times": {"this_property": ["The learned potential PET-OMat, first guess at the structure, which DFT may not use (28 atoms): 10 s on 4 vCPUs (Intel Xeon).", "The learned potential PET-OMat, screening and relaxations of candidate slabs, 4 runs (at most 128 atoms): from 2.0 min (1 face) to 7.6 min (12 faces) on 16 vCPUs, summing to 15 min.", "r²SCAN relaxation in a fixed cell, 6 runs (cell with vacuum): from 1.9 min (56 atoms, 6 k-points, 5 steps) to 40 min (140 atoms, 4 k-points, 11 steps) on 16 vCPUs (AMD EPYC), summing to 67 min.", "r²SCAN single point, 9 runs: from 38 s (28 atoms, 510 k-points) to 11 min (140 atoms, 8 k-points, cell with vacuum) on 16 vCPUs (AMD EPYC), summing to 23 min.", "r²SCAN single point, 6 runs: from 13 s (28 atoms, 36 k-points) to 1.9 min (56 atoms, 6 k-points, cell with vacuum) on 4 vCPUs (AMD EPYC), summing to 4.0 min.", "r²SCAN single point (140 atoms, 30 k-points, cell with vacuum): 17 min on 32 vCPUs (AMD EPYC).", "r²SCAN single point with band energies, 3 runs (cell with vacuum): from 3.6 min (84 atoms, 8 k-points, bands at 18 k-points) to 12 min (140 atoms, 4 k-points, bands at 14 k-points) on 16 vCPUs (AMD EPYC), summing to 24 min.", "r²SCAN single point with band energies, 2 runs (28 atoms, bands at 1 k-point): 21 s (16 k-points) and 30 s (54 k-points) on 4 vCPUs (AMD EPYC).", "HSE06 single point with band energies (28 atoms, 54 k-points, bands at 1 k-point): 4.3 min on 16 vCPUs (AMD EPYC).", "HSE06 single point, 2 runs (56 atoms, cell with vacuum): 16 min (3 k-points) and 19 min (6 k-points) on 16 vCPUs (AMD EPYC).", "HSE06 single point (84 atoms, 4 k-points, cell with vacuum): 2.9 h on 32 vCPUs (AMD EPYC).", "Together these used 146 vCPU-hours.", "These runs were for 4 cuts of its faces together."]}}